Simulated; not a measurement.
{"formula": "SrCdBiF", "space_group": "P4/nmm", "property": "relaxed structure and formation energy", "method": {"name": "r²SCAN+rVV10", "program": "our DFT code"}, "notes": ["A learned potential took the relaxation's first steps, and DFT finished it. No distortion of lower symmetry was looked for, except any that an order of spins or orbitals brings, so the crystal may be unstable against one.", "The values with spin–orbit coupling rest on a further run, with no atom moved. All the others leave it out. In our tests on six compounds, our DFT code and VASP differed by 0.01 eV per atom on average in the coupling's effect on the formation energy.", "The hull is built from a list of measured and predicted phases of these elements, in the same method. Most of those were relaxed by a learned potential and then loosely by DFT, which in a few left the potential's cell as it was.", "Without spin–orbit coupling, which lowers free atoms of Tl, Pb, Bi and Po, the cohesive energy is too high.", "Our list of phases has no other structure of this formula, so none was compared.", "Its two gaps alone don't show whether spin–orbit coupling has inverted the bands.", "Without spin–orbit coupling, the gap in r²SCAN+rVV10 of a compound of Pb, Bi or Po can be far wider than the real one, as it is in PbTe and Bi₂Te₃.", "With spin–orbit coupling a gap in r²SCAN+rVV10 is usually too narrow, unless the bands are inverted, so it needn't be nearer the real one than the gap without."], "values": {"formation_energy_eV_per_atom": -1.898, "energy_above_hull_meV_per_atom": 12, "cohesive_energy_eV_per_atom": 3.57, "band_gap_eV": 0.88, "gap_is_direct": false, "least_direct_gap_eV": 0.9, "density_g_per_cm3": 7.37, "volume_Å3_per_atom": 24.12, "magnetic_order": "none", "formation_energy_with_spin_orbit_eV_per_atom": -1.885, "band_gap_with_spin_orbit_eV": 0.34, "least_direct_gap_with_spin_orbit_eV": 0.36, "dimensions_of_bonding": 3, "is_polar": false, "nearest_neighbours_Å": {"Sr–F": 2.55, "Cd–Bi": 2.98}, "neighbours": {"Sr": "4 F at 2.55 Å and 4 Bi at 3.57 Å [1 more Bi at 4.01 Å]", "Cd": "4 Bi at 2.98 Å and 4 Cd at 3.18 Å", "Bi": "4 Cd at 2.98 Å and 4 Sr at 3.57 Å [1 more Sr at 4.01 Å]", "F": "4 Sr at 2.55 Å [FSr₄ tetrahedron, angles 103 to 124°]"}, "shortest_distances_of_other_pairs_Å": {"Sr–Sr": 3.98}, "lowest_mixture_of_other_formulas": [{"formula": "SrCd2Bi2", "space_group": "P-3m1", "share_of_atoms": 0.625, "formation_energy_eV_per_atom": -0.486, "structure_is_by_analogy": true}, {"formula": "SrF2", "space_group": "Fm-3m", "share_of_atoms": 0.375, "formation_energy_eV_per_atom": -4.284, "structure_is_from": "the Materials Project"}], "energy_above_that_mixture_meV_per_atom": 12}, "structure": {"origin_choice": 2, "cell": {"a": 4.501, "c": 9.521}, "sites": [["Sr", "2c", 0.25, 0.25, 0.3746], ["Cd", "2a", 0.75, 0.25, 0], ["Bi", "2c", 0.25, 0.25, 0.7956], ["F", "2b", 0.75, 0.25, 0.5]], "relaxed_in": "r²SCAN+rVV10", "before_relaxation": {"source": "a calculated one from the Alexandria database", "space_group": "P4/nmm", "origin_choice": 2, "cell": {"a": 4.57, "c": 9.755}, "sites": [["Sr", "2c", 0.25, 0.25, 0.3739], ["Cd", "2a", 0.75, 0.25, 0], ["Bi", "2c", 0.25, 0.25, 0.7967], ["F", "2b", 0.75, 0.25, 0.5]]}}, "notes_on_the_results": {"notes": ["Through its 4 F, Sr shares edges with 4 Sr, and corners with 4 Sr (Sr–F–Sr 124°). That count leaves out Cd and Bi.", "The formation energy is relative to fcc Sr (ferromagnetic in r²SCAN+rVV10, unlike the real metal; the moments lower that metal by about 8 meV per Sr atom), hcp Cd, rhombohedral Bi and F₂ molecules.", "No moments survive from a start with parallel spins.", "The band gap is indirect, from Z to Γ. The least direct gap lies at Γ."], "on_the_method": {"known_error": "On compounds with a large volume per atom in our tests, it missed measured formation enthalpies by 0.06 eV per atom and volumes by 1.7% on average. Its competing phases and elements may have used any of our builds. Put on one zero, their energies agreed within 0.13 meV per atom in nine of ten, but about one magnetic run in fifty ended in another state."}}, "run_times": {"relaxation_and_ground_state": ["The learned potential PET-MAD, first guess at the structure, which DFT may not use (8 atoms): 17 s on 4 vCPUs (AMD EPYC).", "Our DFT code, r²SCAN+rVV10 single point, 4 runs (8 atoms): from 9 s (192 k-points) to 16 s (256 k-points) on 4 vCPUs (Intel Xeon), summing to 48 s.", "Our DFT code, r²SCAN+rVV10 relaxation (8 atoms, 100 k-points, 6 steps): 19 s on 4 vCPUs (Intel Xeon).", "Our DFT code, r²SCAN+rVV10 single point with band energies, 4 runs (8 atoms, 128 k-points): from 13 s (bands at 6 k-points) to 32 s (bands at 73 k-points) on 4 vCPUs (Intel Xeon), summing to 73 s.", "Our DFT code, r²SCAN+rVV10+SOC single point with band energies, 2 runs (8 atoms, 64 k-points): 9 s (bands at 12 k-points) and 22 s (with a search for the band edges over many further k-points) on 16 vCPUs (Intel Xeon).", "Together these used 19 vCPU-minutes."]}}